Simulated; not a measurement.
{"kind": "the pinning of a ferroelectric domain wall by a point defect", "material": "PbTiO₃", "phase": "the tetragonal perovskite (P4mm), whose non-polar parent is cubic", "condition": "a bulk crystal with a and b held at SrTiO₃'s measured lattice constant (doi:10.1007/s002690000103) and c relaxed, as in an epitaxial film", "wall": "180° wall on (100)", "defect": "Fe in place of Ti paired with a vacancy of O, with a charge of +1", "site": "at (0.5, 0.5, 0.5) and (0.5, 0, 0.5) of the non-polar parent's cell", "method": "Plane-wave PAW DFT at 0 K, with no applied field and no zero-point energy, in our DFT code, whose builds are named with the runs below. The main method is r²SCAN+rVV10, on whose forces the structures were relaxed. The periodic cell has 180 sites and two walls, and is 35 Å long. Its vectors are held at the clean cell's, midway through a step. The defect repeats every 7.8 Å along the wall, one to 65 Å², and every energy is for that area. A uniform background balances its charge, with no correction. Its images make a charged sheet, whose field can attract a wall that is more polarisable than a domain. One wall was put at 4 places, 3.9 Å apart. At each, the defect began on its own site, wherever the switching had carried that, and its diffusion wasn't searched. Deep in a domain the defect lies 9.8 Å or more from either wall. Each time DFT relaxed it, the learned potential PET-MAD then relaxed 11 shaken copies, and DFT tried the lowest other forms that it found, and those from the wall's other places, if any. A wall's stated distance leaves out any slide or lean of under a fifth of a step. At its lowest place, the host's moves and any empty site count from a clean cell whose wall lies only about there, which can shift them by 0.1 Å or more. A climbing elastic band joins each place to the next. It began on the clean wall's path, and on another too where PET-MAD found a lower one from other orders of the moving rows. The wall was held flat, so that all the rows of atoms in one plane reverse together, and PET-MAD proposed the band's steps. A wall that moves row by row meets lower barriers. The values in r²SCAN, PBEsol, LDA and HSE06 are single points on the main method's structures, which tend to agree better than separate relaxations would. In one test such points' barriers in the LDA and HSE06 changed by 15 mJ/m² with the cell's length, or about a fifth of a typical 180° wall's. Our DFT code's energies are on a shifted 3×3×1 k-mesh, where the relaxations and the images of the bands had 2×2×1, at a cutoff of 540 eV (510 in HSE06). Its search for lower electronic states was on for each of those points, and the defect's were spin-polarised.", "numerical_checks": "For 55 cases in AlN, GaN and ZnO, a cell of 1.5 or 2 times the area, with longer columns, changed 54 bindings by 0.012 eV on average (7% of their mean size, and 0.15 eV at most, though some under 0.04 eV rose by half or more), and one by 0.22 eV, or 46% (GaN's N vacancy with a charge of +3, which took another form in the wider cell). But the barrier through the defect, less the clean wall's, fell in 46 of the 47 that have one, on average by about 100% of its mean size, and in nine enough to change its sign. For three defects in PbTiO₃, at 2.25 times the area, those two changes were 27% and 87%. For six at HfO₂'s Pbca wall, at twice the area, they were 7% and 104%, and for a charged vacancy the second changed sign. At another of HfO₂'s (010) walls three bindings fell by 8 to 38%, most for a charged vacancy that had held the wall partway through a step. So barriers, and such bindings, hold only for the cell that is named. Other walls of fluorites, and the niobates, hadn't been compared so. In 16 cases VASP's bindings on the same structures differed by 4% on average. Three times as many shaken copies changed none of 15 defects in AlN, HfO₂ and PbTiO₃ by over 1 meV, but shakes can miss a lower form altogether. Only fluorites can have had such starts, and the method says if they did. ", "series": ["The 180° wall on (100), in PbTiO₃, a bulk crystal with a and b held at SrTiO₃'s measured lattice constant (doi:10.1007/s002690000103) and c relaxed, as in an epitaxial film, with a defect at (0.5, 0.5, 0.5) and (0.5, 0, 0.5) of the non-polar parent's cell, in a supercell of 180 sites, changing the defect"], "lab_check": "No measured barrier or binding energy was found, nor any directly measured wall energy, so those are unchecked. The check on walls' widths was missed. In the main method PbTiO₃'s 90° wall has a width 2ξ of 3.5 Å, against 10 to 15 Å imaged at room temperature (65 to 77% less), and its energy of 70 mJ/m² is 40% above an estimate from those images (both as quoted in arXiv:cond-mat/0109257). Its 180° wall on SrTiO₃'s lattice goes from −90% to +90% in 1.4 cells, against 2 to 3 (arXiv:2209.01912). BaTiO₃'s 90° wall couldn't be compared, since its unstrained tetragonal phase is unstable at 0 K. PbTiO₃'s c/a is 1.086 in the main method and 1.167 in plain r²SCAN, against 1.064 at room temperature (2 and 10% more; doi:10.1107/S2052520616005114). Fe paired with an oxygen vacancy pins walls more than Nb does, as the hardening of PZT suggests (PMC5458888).", "frame": "The wall lies in the xy plane, with the domain A above it and B below, and a step moves it upwards, so that B grows. From the non-polar parent, A's cations are shifted against its anions towards +x, and B's towards −x, and at a 90° wall both towards +z as well. A row is a line of atoms along x.", "meanings": "The binding energy is how far the lowest of the wall's places lies below the defect deep in the domain that it prefers. It's about zero or negative for a defect that repels the wall. The highest climb is the largest rise from any place to a later one as the wall passes, where steps beyond those calculated are taken to have the clean barrier.", "binding_energy_eV": {"r²SCAN+rVV10": 0.285, "r²SCAN": 0.29, "PBEsol": 0.256, "LDA": 0.282, "HSE06": 0.314}, "energy_deep_in_B_less_that_deep_in_A_eV": {"r²SCAN+rVV10": 0.001, "r²SCAN": 0.001, "PBEsol": 0.001, "LDA": 0.004, "HSE06": 0.004}, "clean_wall's_barrier_eV": {"r²SCAN+rVV10": 0.335, "r²SCAN": 0.348, "PBEsol": 0.336, "LDA": 0.379, "HSE06": 0.417}, "barrier_of_the_step_through_the_defect_upwards_and_downwards_eV": {"r²SCAN+rVV10": [0.231, 0.23], "r²SCAN": [0.241, 0.24], "PBEsol": [0.241, 0.24], "LDA": [0.271, 0.268], "HSE06": [0.297, 0.295]}, "highest_climb_to_pass_the_defect_upwards_and_downwards_eV": {"r²SCAN+rVV10": [0.62, 0.62], "r²SCAN": [0.639, 0.638], "PBEsol": [0.593, 0.592], "LDA": [0.665, 0.66], "HSE06": [0.736, 0.731]}, "agreement": "The methods agree on the sign of the defect's binding energy to the wall, and span 18% of the largest value. The methods agree on the sign of the barrier of the step through the defect, as the mean of its two directions, less the clean wall's, and span 21% of the largest value. The methods agree on the sign of the highest climb to pass the defect, in the harder direction, less the clean wall's barrier, and span 19% of the largest value.", "as_the_wall_passes": {"states": ["defect deep in A", "wall 5.9 Å below the pair's middle", "top of band 1", "wall 2.0 Å below the pair's middle", "top of band 2", "wall 2.0 Å above the pair's middle", "top of band 3", "wall 5.9 Å above the pair's middle", "defect deep in B"], "energies_eV": {"r²SCAN+rVV10": [0.0, -0.063, 0.09, -0.285, -0.054, -0.284, 0.09, -0.062, 0.001], "r²SCAN": [0.0, -0.063, 0.097, -0.29, -0.048, -0.289, 0.097, -0.062, 0.001], "PBEsol": [0.0, -0.062, 0.102, -0.256, -0.016, -0.256, 0.102, -0.06, 0.001], "LDA": [0.0, -0.066, 0.106, -0.282, -0.011, -0.279, 0.107, -0.063, 0.004], "HSE06": [0.0, -0.061, 0.14, -0.314, -0.017, -0.312, 0.14, -0.059, 0.004]}}, "in_r²SCAN+rVV10": {"clean_wall_energy_mJ_per_m2": 177, "single_domain": {"lattice_Å": {"a": 3.905, "c": 4.133}, "tensile_stress_GPa": {"a": 1.4, "c": 0.0}, "change_of_polarisation_as_the_wall_passes_by_Berry_phases_µC_per_cm2": 180.6}, "deep_in_A": {"Fe in place of Ti": {"distances_to_the_nearest_counter_ions_Å": [1.84, 1.88, 1.96, 1.97, 2.32, 4.2], "Bader_charge": 1.76, "moment_µB": 3.98}, "a vacancy of O": {"distances_of_the_nearest_counter_ions_from_the_empty_site_Å": [2.07, 2.13, 2.73, 2.73, 3.11, 3.12]}, "from_the_first_part_to_the_second_Å": [-0.28, 2.05, 0.0], "furthest_move_of_a_host_atom": "O, by 0.23 Å"}, "deep_in_B": {"Fe in place of Ti": {"distances_to_the_nearest_counter_ions_Å": [1.84, 1.88, 1.96, 1.97, 2.32, 4.2], "Bader_charge": 1.76, "moment_µB": 3.98}, "a vacancy of O": {"distances_of_the_nearest_counter_ions_from_the_empty_site_Å": [2.07, 2.13, 2.73, 2.73, 3.11, 3.12]}, "from_the_first_part_to_the_second_Å": [0.29, 2.05, 0.0], "furthest_move_of_a_host_atom": "O, by 0.23 Å"}, "at_the_lowest_of_the_wall's_places": {"Fe in place of Ti": {"distances_to_the_nearest_counter_ions_Å": [1.88, 1.9, 1.93, 1.94, 2.26, 4.1], "Bader_charge": 1.77, "moment_µB": 4.0}, "a vacancy of O": {"distances_of_the_nearest_counter_ions_from_the_empty_site_Å": [2.05, 2.14, 2.74, 2.88, 2.93, 3.1]}, "from_the_first_part_to_the_second_Å": [-0.22, 2.04, 0.02], "furthest_move_of_a_host_atom": "O, by 0.31 Å"}}, "from_the_last_filled_level_to_the_first_empty_one_on_the_k-mesh_deep_in_A_deep_in_B_and_at_the_lowest_place_eV": {"r²SCAN+rVV10": [1.52, 1.52, 1.53], "HSE06": [2.87, 2.86, 2.93], "with_the_walls_and_no_defect": {"r²SCAN+rVV10": 2.45, "HSE06": 3.34}}, "structure_in_r²SCAN+rVV10": {"about": "The atoms within 3.9 Å of the first-named part of the defect at the lowest of the wall's places, in Å from it.", "atoms": ["Fe 0.000 0.000 0.000", "O -0.150 -1.876 -0.032", "O 1.898 0.143 -0.055", "O -0.108 0.329 -1.903", "O -0.265 0.246 1.911", "O -2.258 0.156 0.004", "Pb 2.089 -1.614 -1.867", "Pb -1.968 -1.703 2.059", "Pb 1.920 2.181 -1.900", "Pb 2.312 -1.801 1.929", "Pb -1.984 2.077 2.106", "Pb -2.347 -1.702 -2.097", "Pb 2.236 2.117 1.902", "Ti -0.050 -3.642 -0.004", "Pb -2.262 2.152 -2.075", "Ti -0.237 0.163 -3.822", "Ti 0.078 0.124 3.877"]}, "run_times": ["r²SCAN+rVV10 relaxation of the unit cell in our DFT code, with starts or steps proposed by the learned potential PET-MAD, and its Berry phases, 2 runs (5 atoms): 31 to 37 s each on 8 vCPUs (AMD EPYC).", "r²SCAN+rVV10 relaxations and elastic bands of a clean wall in our DFT code, with starts or steps proposed by the learned potential PET-MAD (45 atoms): 1,074 s on 8 vCPUs (AMD EPYC).", "r²SCAN+rVV10 single points in our DFT code, with a search for lower electronic states (45 atoms): 263 s on 8 vCPUs (AMD EPYC).", "r²SCAN+rVV10 relaxations and elastic bands of the clean wall in the defect's cell, in our DFT code, with starts or steps proposed by the learned potential PET-MAD (180 atoms): 1,722 s on 60 vCPUs (Intel Xeon).", "r²SCAN+rVV10 relaxations of the defect with the wall at one place, in our DFT code, with starts or steps proposed by the learned potential PET-MAD, 6 runs (179 atoms): 273 to 385 s each on 32 vCPUs (AMD EPYC).", "r²SCAN+rVV10 relaxations in our DFT code, where the defect's forms at the wall's places differed, from each other's: 4 s on 32 vCPUs (AMD EPYC).", "r²SCAN+rVV10 elastic bands of one step of the wall, in our DFT code, with starts or steps proposed by the learned potential PET-MAD, 3 runs (179 atoms): 1,036 to 1,283 s each on 32 vCPUs (AMD EPYC).", "r²SCAN+rVV10 single points in our DFT code, with a search for lower electronic states, 2 runs (179 to 180 atoms): 710 to 2,595 s each on 32 vCPUs (AMD EPYC).", "r²SCAN single points in our DFT code, with a search for lower electronic states, 2 runs (179 to 180 atoms): 1,434 to 4,374 s each on 32 vCPUs (Intel Xeon).", "PBEsol single points in our DFT code, with a search for lower electronic states, 2 runs (179 to 180 atoms): 201 to 1,451 s each on 32 vCPUs (AMD EPYC).", "LDA single points in our DFT code, with a search for lower electronic states, 2 runs (179 to 180 atoms): 317 to 1,337 s each on 32 vCPUs (AMD EPYC).", "HSE06 single points in our DFT code, with a search for lower electronic states, 2 runs (179 to 180 atoms): 248 to 1,172 s each on one H100."]}